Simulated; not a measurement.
{"material": "amorphous Al₀.₅Hf₀.₅O₁.₂₇N₀.₃₂ on Si", "family": "amorphous insulators on silicon, germanium and other cubic channels", "design": {"channel": "Si", "host": "Hf", "guest": "Al", "share": 0.5, "nitrogen": 0.2}, "what": "one periodic stack of amorphous Al₀.₅Hf₀.₅O₁.₂₇N₀.₃₂ and Si(001), with two interfaces", "formula": "Al24Hf24N18O73Si88", "method": "A stack is periodic, with two abrupt interfaces on Si(001), and has no native oxide, interlayer, hydrogen or fixed charge. The insulator has just enough extra anions to take the electrons of the faces' cut bonds. The insulator was melted and quenched between the faces by the learned potential PET-MAD, with every mass set to 25 u, under restraints that keep the channel whole, its back bonds free of anions, the anions apart and the film unpolarised. Then r²SCAN relaxed it for up to about eight steps at one k-point, with the channel's inner planes held, and lined up the two sides by the potentials at their atoms. The insulator's edges are medians over 6 cells of the glass alone, which PET-MAD quenched and r²SCAN relaxed. They are from PBE0 with 1/ε∞ of exact exchange, in one snapshot of PET-MAD's zero-point and 300 K vibrations. The channel's edges are HSE06's at r²SCAN's lattice, with the valence edge raised as spin–orbit coupling raises r²SCAN's. The code is our DFT code, but for the channel's lattice and spin–orbit shift and the glass's ε∞, which are VASP's.", "check_against_measurements": {"summary": "This method failed its check, against internal photoemission from one group on 12 channels and photoemission from seven groups on silicon. Between channels, a change in the insulator's conduction edge over the channel's valence edge was 0.68 eV off (root mean square), where 0.5 was allowed and predicting no change gives 0.70. A change of insulator was 0.69 eV off for electrons, against 0.64, and 0.87 for holes, against 0.92. Without silica, both were about twice as far off as predicting no change. Against internal photoemission, the conduction edges of insulators other than silica lay 0.5 eV too low on silicon, on average, and 0.5 eV too high on germanium. Barriers for holes were 0.7 eV too high on average, and Al₂O₃'s and HfO₂'s on silicon 0.9 to 2.3 eV too high. Nine of the alloy channels weren't compared, SiGe among them. The channel's gap, which the barrier for electrons subtracts, is unchecked, as are the density, the permittivity and the bonds.", "properties": {}}, "caveats": ["The potential feels no long-range field, and it sets where the ions near the interface end up, and so the interface's dipole. Melting eight pairs again in r²SCAN moved their mean barriers by up to 0.7 eV, and the standard errors leave that out.", "A stack has a gap if r²SCAN gives it over 0.3 eV at its one k-point. The others are averaged in, and the mean is unsound if they are the majority.", "By our own rule, a cell is partly crystallised if its cations' strongest Bragg peak is over half a perfect crystal's. Glassy ones have 0.15 to 0.4 of it, and some lie between.", "The hybrid's gaps of these glasses can miss those of real films by about 2 eV either way. Silica's is 9.9 eV against a measured 8.9 (Afanas'ev and Stesmans, 2000)."], "against_photoemission": "This very pair wasn't compared. In the check's Al₂Hf₂O₇ on Si, the insulator's conduction edge over the channel's valence edge is 0.76 eV below one group's measured value, and the barrier for holes is 1.77 eV above one group's measured value. Nitrogen moves the valence edge, and this design may miss by another amount.", "this_stack": {"electron_barrier_ev": 1.417, "hole_barrier_ev": 2.976, "r2scan_gap_at_one_k_point_ev": 1.195}, "mean_of_all_stacks": {"electron_barrier_ev": 1.134, "hole_barrier_ev": 3.261, "percent_with_a_gap": 80.0}, "partly_crystallised": false, "strongest_bragg_peak_of_the_cations": 0.207, "mean_atom_of_the_channel_faces": {"bonds_to_insulator_anions": 2.0, "bonds_to_insulator_cations": 0.0, "bonds_along_the_face": 0.0, "share_with_under_four_bonds": 0.0}, "largest_force_left_ev_angstrom": 0.078, "quench_ps": 14.1, "structure_from_learned_potential": {"lattice_angstrom": [[10.88, 0.0, 0.0], [0.0, 10.88, 0.0], [0.0, 0.0, 30.651]], "sites_fractional": [["Si", 0.9736, 0.9558, 0.4469], ["Si", 0.2799, 0.2631, 0.4455], ["Si", 0.0269, 0.5313, 0.4427], ["Si", 0.2437, 0.7131, 0.4522], ["Si", 0.5212, 0.0229, 0.4409], ["Si", 0.732, 0.2265, 0.4367], ["Si", 0.4936, 0.4636, 0.4467], ["Si", 0.7488, 0.7609, 0.4393], ["Si", 0.1303, 0.3739, 0.4036], ["Si", 0.375, 0.1242, 0.3978], ["Si", 0.1312, 0.8608, 0.4048], ["Si", 0.3817, 0.6161, 0.4041], ["Si", 0.6274, 0.3718, 0.396], ["Si", 0.8855, 0.1151, 0.4017], ["Si", 0.621, 0.878, 0.3961], ["Si", 0.8774, 0.6279, 0.3984], ["Si", 0.0041, 0.2502, 0.3576], ["Si", 0.2461, 0.9951, 0.3572], ["Si", 0.0031, 0.7524, 0.355], ["Si", 0.2521, 0.4983, 0.3568], ["Si", 0.498, 0.2486, 0.3531], ["Si", 0.7529, 0.0022, 0.3544], ["Si", 0.4962, 0.746, 0.3561], ["Si", 0.7527, 0.5018, 0.3547], ["Si", 0.125, 0.125, 0.3106], ["Si", 0.375, 0.375, 0.3106], ["Si", 0.125, 0.625, 0.3106], ["Si", 0.375, 0.875, 0.3106], ["Si", 0.625, 0.125, 0.3106], ["Si", 0.875, 0.375, 0.3106], ["Si", 0.625, 0.625, 0.3106], ["Si", 0.875, 0.875, 0.3106], ["Si", 0.0, 0.0, 0.2662], ["Si", 0.25, 0.25, 0.2662], ["Si", 0.0, 0.5, 0.2662], ["Si", 0.25, 0.75, 0.2662], ["Si", 0.5, 0.0, 0.2662], ["Si", 0.75, 0.25, 0.2662], ["Si", 0.5, 0.5, 0.2662], ["Si", 0.75, 0.75, 0.2662], ["Si", 0.125, 0.375, 0.2218], ["Si", 0.375, 0.125, 0.2218], ["Si", 0.125, 0.875, 0.2218], ["Si", 0.375, 0.625, 0.2218], ["Si", 0.625, 0.375, 0.2218], ["Si", 0.875, 0.125, 0.2218], ["Si", 0.625, 0.875, 0.2218], ["Si", 0.875, 0.625, 0.2218], ["Si", 0.0, 0.25, 0.1775], ["Si", 0.25, 0.0, 0.1775], ["Si", 0.0, 0.75, 0.1775], ["Si", 0.25, 0.5, 0.1775], ["Si", 0.5, 0.25, 0.1775], ["Si", 0.75, 0.0, 0.1775], ["Si", 0.5, 0.75, 0.1775], ["Si", 0.75, 0.5, 0.1775], ["Si", 0.125, 0.125, 0.1331], ["Si", 0.375, 0.375, 0.1331], ["Si", 0.125, 0.625, 0.1331], ["Si", 0.375, 0.875, 0.1331], ["Si", 0.625, 0.125, 0.1331], ["Si", 0.875, 0.375, 0.1331], ["Si", 0.625, 0.625, 0.1331], ["Si", 0.875, 0.875, 0.1331], ["Si", 0.9947, 0.0023, 0.0859], ["Si", 0.2456, 0.2567, 0.0883], ["Si", 0.997, 0.5012, 0.0875], ["Si", 0.2441, 0.7612, 0.0897], ["Si", 0.4994, 0.9987, 0.0868], ["Si", 0.7461, 0.2568, 0.0878], ["Si", 0.4967, 0.5004, 0.0897], ["Si", 0.7453, 0.7597, 0.087], ["Si", 0.1254, 0.3829, 0.0411], ["Si", 0.3706, 0.1292, 0.0458], ["Si", 0.1279, 0.8819, 0.0402], ["Si", 0.3729, 0.6345, 0.0501], ["Si", 0.6178, 0.3819, 0.042], ["Si", 0.8659, 0.1339, 0.0422], ["Si", 0.6247, 0.8823, 0.0373], ["Si", 0.8758, 0.6368, 0.0444], ["Si", 0.0152, 0.2376, 0.9981], ["Si", 0.234, 0.0332, 0.9954], ["Si", 0.025, 0.7326, 0.9976], ["Si", 0.2402, 0.5369, 0.0024], ["Si", 0.5069, 0.2333, 1.0], ["Si", 0.7214, 0.0415, 0.9923], ["Si", 0.4961, 0.7365, 0.9993], ["Si", 0.722, 0.5382, 0.0037], ["Hf", 0.6561, 0.8129, 0.8594], ["Al", 0.2652, 0.2883, 0.6455], ["O", 0.6408, 0.1644, 0.6329], ["O", 0.5609, 0.4797, 0.4982], ["N", 0.231, 0.2112, 0.7708], ["O", 0.0253, 0.2366, 0.4821], ["Al", 0.2707, 0.036, 0.5998], ["Hf", 0.0774, 0.265, 0.7343], ["N", 0.5101, 0.1182, 0.7789], ["O", 0.5247, 0.7057, 0.8917], ["O", 0.4259, 0.4298, 0.7267], ["O", 0.8884, 0.5347, 0.8057], ["O", 0.1621, 0.6962, 0.5662], ["O", 0.9535, 0.6548, 0.6332], ["Al", 0.3944, 0.4059, 0.9256], ["O", 0.1294, 0.6279, 0.983], ["Al", 0.6537, 0.8325, 0.587], ["Hf", 0.2409, 0.7805, 0.8151], ["N", 0.5938, 0.1233, 0.9738], ["O", 0.6901, 0.8897, 0.6374], ["O", 0.6525, 0.5703, 0.7395], ["Al", 0.8584, 0.5494, 0.8613], ["Hf", 0.1174, 0.1196, 0.5248], ["O", 0.2618, 0.4014, 0.8928], ["N", 0.1281, 0.9388, 0.8197], ["O", 0.8914, 0.0331, 0.7959], ["N", 0.7271, 0.9703, 0.5574], ["O", 0.9945, 0.5286, 0.8969], ["O", 0.3247, 0.4258, 0.6289], ["O", 0.4349, 0.059, 0.6035], ["O", 0.8767, 0.2012, 0.6368], ["N", 0.9683, 0.2814, 0.9473], ["O", 0.8425, 0.1587, 0.8696], ["O", 0.1215, 0.1327, 0.9904], ["Al", 0.7163, 0.0885, 0.8974], ["O", 0.8455, 0.8781, 0.8732], ["Al", 0.4376, 0.5337, 0.6233], ["O", 0.9299, 0.6849, 0.5403], ["O", 0.6531, 0.8376, 0.7317], ["N", 0.2956, 0.0111, 0.9448], ["Hf", 0.9165, 0.3346, 0.5172], ["N", 0.1308, 0.6185, 0.4729], ["Al", 0.0702, 0.602, 0.5302], ["O", 0.801, 0.4054, 0.8816], ["Hf", 0.2005, 0.0188, 0.8798], ["O", 0.1222, 0.4893, 0.7408], ["O", 0.557, 0.2251, 0.5386], ["Hf", 0.7733, 0.706, 0.7493], ["Al", 0.6791, 0.9405, 0.6901], ["O", 0.8549, 0.8559, 0.4608], ["O", 0.6075, 0.6302, 0.9771], ["N", 0.1074, 0.3403, 0.6726], ["O", 0.5812, 0.4584, 0.6394], ["O", 0.9679, 0.1946, 0.5595], ["Hf", 0.8488, 0.5659, 0.5858], ["O", 0.0201, 0.4564, 0.5631], ["O", 0.3089, 0.6786, 0.7658], ["Al", 0.4963, 0.1159, 0.6534], ["Al", 0.6206, 0.5912, 0.9182], ["Al", 0.6517, 0.3627, 0.865], ["O", 0.6635, 0.7134, 0.4794], ["O", 0.7411, 0.6425, 0.8838], ["Al", 0.9304, 0.1761, 0.8184], ["O", 0.3104, 0.9303, 0.7655], ["N", 0.186, 0.1825, 0.6047], ["Hf", 0.8936, 0.8733, 0.5353], ["Hf", 0.2321, 0.2903, 0.8377], ["O", 0.2547, 0.1892, 0.49], ["Al", 0.1574, 0.5261, 0.8798], ["Al", 0.9627, 0.9582, 0.7153], ["Hf", 0.4059, 0.2564, 0.7501], ["O", 0.0716, 0.7002, 0.8091], ["N", 0.3482, 0.1418, 0.8681], ["O", 0.4045, 0.7727, 0.9599], ["Al", 0.9107, 0.913, 0.9255], ["N", 0.7586, 0.3966, 0.567], ["Hf", 0.7235, 0.3304, 0.6361], ["O", 0.3217, 0.8707, 0.8694], ["Al", 0.4831, 0.1805, 0.833], ["Hf", 0.4939, 0.9434, 0.7606], ["Hf", 0.7801, 0.4115, 0.7606], ["Hf", 0.0209, 0.293, 0.6128], ["Al", 0.8981, 0.419, 0.9287], ["O", 0.3297, 0.7552, 0.494], ["N", 0.0147, 0.9772, 0.4998], ["O", 0.0365, 0.0121, 0.9135], ["O", 0.4153, 0.322, 0.8141], ["Hf", 0.9424, 0.8716, 0.814], ["O", 0.8902, 0.5632, 0.7247], ["O", 0.5338, 0.0103, 0.6951], ["O", 0.7544, 0.2959, 0.4849], ["O", 0.06, 0.8845, 0.6802], ["N", 0.925, 0.2892, 0.7712], ["Hf", 0.0842, 0.7953, 0.6284], ["O", 0.3807, 0.2084, 0.6794], ["O", 0.9423, 0.4896, 0.4843], ["Al", 0.5635, 0.4912, 0.699], ["O", 0.0687, 0.0738, 0.7336], ["O", 0.6886, 0.3611, 0.7038], ["Hf", 0.8254, 0.0279, 0.6175], ["O", 0.5405, 0.8473, 0.8122], ["O", 0.7792, 0.4947, 0.9572], ["O", 0.5936, 0.9768, 0.8903], ["O", 0.4227, 0.6219, 0.5746], ["O", 0.9597, 0.787, 0.9546], ["O", 0.3851, 0.3664, 0.4578], ["O", 0.3388, 0.5086, 0.9636], ["O", 0.2532, 0.6571, 0.8769], ["Hf", 0.2977, 0.5759, 0.7148], ["O", 0.6693, 0.3799, 0.809], ["Hf", 0.3126, 0.7992, 0.5576], ["Al", 0.979, 0.1659, 0.9039], ["O", 0.2531, 0.9805, 0.5451], ["O", 0.4265, 0.267, 0.9531], ["Hf", 0.564, 0.6551, 0.5308], ["O", 0.6015, 0.2078, 0.8747], ["N", 0.7981, 0.0211, 0.945], ["O", 0.2554, 0.878, 0.6179], ["O", 0.4455, 0.612, 0.676], ["O", 0.7754, 0.758, 0.8099], ["N", 0.9612, 0.9185, 0.5948], ["Al", 0.3691, 0.749, 0.9046], ["Al", 0.1872, 0.0376, 0.7733], ["Al", 0.6441, 0.3511, 0.5258], ["N", 0.0803, 0.1876, 0.8544], ["O", 0.9193, 0.8303, 0.7481], ["O", 0.5078, 0.8381, 0.5595], ["O", 0.4826, 0.9897, 0.4904], ["N", 0.6957, 0.6746, 0.5747], ["O", 0.1683, 0.6389, 0.6725], ["Al", 0.0486, 0.5456, 0.7894], ["O", 0.5468, 0.4494, 0.9023], ["O", 0.632, 0.1224, 0.4499], ["Hf", 0.4518, 0.0854, 0.9232], ["Hf", 0.547, 0.0505, 0.5462], ["Hf", 0.0184, 0.5279, 0.6798], ["O", 0.8268, 0.0062, 0.6881], ["O", 0.1386, 0.4592, 0.8269], ["O", 0.8885, 0.4362, 0.6395]]}, "structure_after_r2scan": {"lattice_angstrom": [[10.88, 0.0, 0.0], [0.0, 10.88, 0.0], [0.0, 0.0, 30.651]], "sites_fractional": [["Si", 0.9726, 0.9538, 0.4469], ["Si", 0.2799, 0.2611, 0.4449], ["Si", 0.0252, 0.5287, 0.4426], ["Si", 0.2414, 0.7111, 0.4522], ["Si", 0.521, 0.0203, 0.4401], ["Si", 0.7301, 0.224, 0.4366], ["Si", 0.4926, 0.4603, 0.4469], ["Si", 0.7484, 0.7595, 0.4388], ["Si", 0.1294, 0.3722, 0.4038], ["Si", 0.3746, 0.1226, 0.3978], ["Si", 0.1302, 0.8594, 0.4051], ["Si", 0.382, 0.6151, 0.4048], ["Si", 0.6276, 0.371, 0.3962], ["Si", 0.8856, 0.1146, 0.4023], ["Si", 0.6209, 0.8761, 0.3957], ["Si", 0.8772, 0.6266, 0.3986], ["Si", 0.0035, 0.2494, 0.3573], ["Si", 0.2451, 0.9941, 0.3568], ["Si", 0.0022, 0.7516, 0.3548], ["Si", 0.2518, 0.4969, 0.3569], ["Si", 0.4976, 0.2477, 0.3532], ["Si", 0.7527, 0.0022, 0.3544], ["Si", 0.4954, 0.7446, 0.3558], ["Si", 0.7524, 0.5014, 0.3545], ["Si", 0.125, 0.125, 0.3106], ["Si", 0.375, 0.375, 0.3106], ["Si", 0.125, 0.625, 0.3106], ["Si", 0.375, 0.875, 0.3106], ["Si", 0.625, 0.125, 0.3106], ["Si", 0.875, 0.375, 0.3106], ["Si", 0.625, 0.625, 0.3106], ["Si", 0.875, 0.875, 0.3106], ["Si", 0.0, 0.0, 0.2662], ["Si", 0.25, 0.25, 0.2662], ["Si", 0.0, 0.5, 0.2662], ["Si", 0.25, 0.75, 0.2662], ["Si", 0.5, 0.0, 0.2662], ["Si", 0.75, 0.25, 0.2662], ["Si", 0.5, 0.5, 0.2662], ["Si", 0.75, 0.75, 0.2662], ["Si", 0.125, 0.375, 0.2218], ["Si", 0.375, 0.125, 0.2218], ["Si", 0.125, 0.875, 0.2218], ["Si", 0.375, 0.625, 0.2218], ["Si", 0.625, 0.375, 0.2218], ["Si", 0.875, 0.125, 0.2218], ["Si", 0.625, 0.875, 0.2218], ["Si", 0.875, 0.625, 0.2218], ["Si", 0.0, 0.25, 0.1775], ["Si", 0.25, 0.0, 0.1775], ["Si", 0.0, 0.75, 0.1775], ["Si", 0.25, 0.5, 0.1775], ["Si", 0.5, 0.25, 0.1775], ["Si", 0.75, 0.0, 0.1775], ["Si", 0.5, 0.75, 0.1775], ["Si", 0.75, 0.5, 0.1775], ["Si", 0.125, 0.125, 0.1331], ["Si", 0.375, 0.375, 0.1331], ["Si", 0.125, 0.625, 0.1331], ["Si", 0.375, 0.875, 0.1331], ["Si", 0.625, 0.125, 0.1331], ["Si", 0.875, 0.375, 0.1331], ["Si", 0.625, 0.625, 0.1331], ["Si", 0.875, 0.875, 0.1331], ["Si", 0.9961, 0.0009, 0.0862], ["Si", 0.2473, 0.2542, 0.0885], ["Si", 0.9984, 0.4994, 0.0879], ["Si", 0.2457, 0.7594, 0.0899], ["Si", 0.5008, 0.9972, 0.0872], ["Si", 0.7479, 0.2546, 0.088], ["Si", 0.4983, 0.4984, 0.0902], ["Si", 0.7464, 0.7572, 0.0874], ["Si", 0.1265, 0.3799, 0.0416], ["Si", 0.3719, 0.1259, 0.0459], ["Si", 0.1289, 0.8795, 0.0404], ["Si", 0.3742, 0.6311, 0.051], ["Si", 0.6175, 0.3778, 0.0423], ["Si", 0.8676, 0.131, 0.0422], ["Si", 0.6254, 0.879, 0.0377], ["Si", 0.8767, 0.6336, 0.0448], ["Si", 0.0176, 0.2342, 0.9989], ["Si", 0.235, 0.0294, 0.996], ["Si", 0.0268, 0.7276, 0.9987], ["Si", 0.2426, 0.5327, 0.0036], ["Si", 0.5096, 0.2277, 0.0001], ["Si", 0.724, 0.0351, 0.9933], ["Si", 0.4981, 0.7314, 0.0005], ["Si", 0.7238, 0.5325, 0.0044], ["Hf", 0.6577, 0.8057, 0.8604], ["Al", 0.2661, 0.2835, 0.6466], ["O", 0.642, 0.1609, 0.6339], ["O", 0.5604, 0.476, 0.4984], ["N", 0.2327, 0.2026, 0.771], ["O", 0.0224, 0.2298, 0.4812], ["Al", 0.2715, 0.0323, 0.6], ["Hf", 0.0788, 0.2574, 0.735], ["N", 0.5119, 0.1093, 0.7796], ["O", 0.5281, 0.6981, 0.8928], ["O", 0.4277, 0.4224, 0.7279], ["O", 0.89, 0.5275, 0.8061], ["O", 0.164, 0.6897, 0.5673], ["O", 0.9538, 0.6494, 0.6339], ["Al", 0.3964, 0.4003, 0.9265], ["O", 0.132, 0.6237, 0.9842], ["Al", 0.6537, 0.8293, 0.5873], ["Hf", 0.2429, 0.7731, 0.8162], ["N", 0.5971, 0.1179, 0.9744], ["O", 0.6907, 0.8839, 0.6379], ["O", 0.6539, 0.5644, 0.7408], ["Al", 0.8606, 0.5435, 0.8618], ["Hf", 0.1175, 0.114, 0.5241], ["O", 0.2648, 0.393, 0.8933], ["N", 0.131, 0.9305, 0.82], ["O", 0.8929, 0.0251, 0.798], ["N", 0.7272, 0.9673, 0.5582], ["O", 0.9967, 0.5211, 0.8971], ["O", 0.3257, 0.4233, 0.6322], ["O", 0.4356, 0.054, 0.604], ["O", 0.8785, 0.1967, 0.6363], ["N", 0.9691, 0.2758, 0.948], ["O", 0.845, 0.1518, 0.8712], ["O", 0.1241, 0.1303, 0.9903], ["Al", 0.7183, 0.0829, 0.8994], ["O", 0.8488, 0.8685, 0.874], ["Al", 0.4394, 0.5303, 0.6249], ["O", 0.9332, 0.6796, 0.5402], ["O", 0.6559, 0.8312, 0.7322], ["N", 0.2966, 0.0058, 0.9453], ["Hf", 0.9163, 0.3294, 0.5163], ["N", 0.1294, 0.6149, 0.4729], ["Al", 0.0735, 0.597, 0.5307], ["O", 0.8019, 0.3997, 0.8819], ["Hf", 0.2025, 0.0115, 0.8808], ["O", 0.1233, 0.4807, 0.7417], ["O", 0.5582, 0.219, 0.5388], ["Hf", 0.775, 0.6996, 0.7503], ["Al", 0.6804, 0.9344, 0.6906], ["O", 0.853, 0.856, 0.4608], ["O", 0.6091, 0.6256, 0.9785], ["N", 0.1083, 0.3344, 0.6734], ["O", 0.5831, 0.4553, 0.6409], ["O", 0.9717, 0.1916, 0.5594], ["Hf", 0.8506, 0.5626, 0.5858], ["O", 0.0204, 0.4522, 0.5628], ["O", 0.3095, 0.6711, 0.7664], ["Al", 0.4979, 0.1105, 0.6537], ["Al", 0.6254, 0.5834, 0.9194], ["Al", 0.6525, 0.3566, 0.8657], ["O", 0.6663, 0.7108, 0.4799], ["O", 0.7436, 0.636, 0.8843], ["Al", 0.933, 0.1681, 0.82], ["O", 0.3124, 0.9228, 0.7651], ["N", 0.1876, 0.1788, 0.6056], ["Hf", 0.8916, 0.8661, 0.535], ["Hf", 0.2349, 0.2812, 0.8387], ["O", 0.2529, 0.1853, 0.489], ["Al", 0.1599, 0.5176, 0.8805], ["Al", 0.9634, 0.9502, 0.7157], ["Hf", 0.4087, 0.2479, 0.7508], ["O", 0.0739, 0.6908, 0.8109], ["N", 0.3505, 0.1334, 0.8686], ["O", 0.4083, 0.7675, 0.9605], ["Al", 0.9128, 0.9049, 0.9263], ["N", 0.7568, 0.3936, 0.5677], ["Hf", 0.7254, 0.3262, 0.6366], ["O", 0.3229, 0.8625, 0.8706], ["Al", 0.4861, 0.1723, 0.8338], ["Hf", 0.4955, 0.9351, 0.7609], ["Hf", 0.7822, 0.4036, 0.7617], ["Hf", 0.0234, 0.2887, 0.6124], ["Al", 0.8986, 0.413, 0.9291], ["O", 0.3243, 0.7553, 0.4945], ["N", 0.0143, 0.972, 0.5001], ["O", 0.039, 0.0035, 0.9145], ["O", 0.4172, 0.3131, 0.8143], ["Hf", 0.9446, 0.8636, 0.8149], ["O", 0.8914, 0.5559, 0.7249], ["O", 0.536, 0.0054, 0.6955], ["O", 0.753, 0.2917, 0.4852], ["O", 0.0606, 0.8772, 0.6805], ["N", 0.9283, 0.2823, 0.7726], ["Hf", 0.084, 0.7899, 0.6284], ["O", 0.3819, 0.2019, 0.68], ["O", 0.9398, 0.4831, 0.4834], ["Al", 0.5649, 0.4851, 0.7005], ["O", 0.0682, 0.0659, 0.7346], ["O", 0.6901, 0.3547, 0.7049], ["Hf", 0.8259, 0.0232, 0.6177], ["O", 0.5422, 0.8415, 0.8129], ["O", 0.7769, 0.4897, 0.9569], ["O", 0.5971, 0.9705, 0.8909], ["O", 0.4263, 0.6176, 0.576], ["O", 0.9626, 0.7784, 0.9549], ["O", 0.3837, 0.3644, 0.4587], ["O", 0.3385, 0.5022, 0.9642], ["O", 0.2561, 0.6484, 0.8778], ["Hf", 0.2989, 0.5689, 0.7155], ["O", 0.671, 0.3722, 0.8096], ["Hf", 0.3135, 0.7944, 0.5581], ["Al", 0.9815, 0.1576, 0.9054], ["O", 0.254, 0.978, 0.5454], ["O", 0.4292, 0.2609, 0.9534], ["Hf", 0.5665, 0.6516, 0.5309], ["O", 0.6035, 0.2015, 0.8754], ["N", 0.8005, 0.0123, 0.9461], ["O", 0.2541, 0.8742, 0.6179], ["O", 0.4472, 0.6079, 0.6778], ["O", 0.7758, 0.7499, 0.8106], ["N", 0.9597, 0.911, 0.5947], ["Al", 0.3723, 0.7406, 0.9054], ["Al", 0.1891, 0.0287, 0.7732], ["Al", 0.6431, 0.3467, 0.5261], ["N", 0.0839, 0.1777, 0.8557], ["O", 0.9214, 0.8233, 0.749], ["O", 0.5088, 0.8337, 0.5595], ["O", 0.4841, 0.9837, 0.4898], ["N", 0.6996, 0.6732, 0.5744], ["O", 0.1688, 0.6327, 0.6735], ["Al", 0.051, 0.537, 0.7906], ["O", 0.548, 0.4435, 0.9029], ["O", 0.6301, 0.1206, 0.4501], ["Hf", 0.4538, 0.078, 0.9242], ["Hf", 0.5457, 0.0447, 0.5458], ["Hf", 0.0194, 0.5221, 0.6804], ["O", 0.8286, 0.9997, 0.6883], ["O", 0.1399, 0.4497, 0.8279], ["O", 0.8902, 0.4307, 0.6398]]}, "definitions": "The barrier for holes is the channel's valence edge less the insulator's, and that for electrons is the insulator's conduction edge less the channel's. By our own rule, the glass's valence edge passes over one filled level for every 20 anions, which in oxides usually puts it 0.2 to 0.7 eV under the highest, and with nitrogen can put it further. Its conduction edge passes over up to as many empty levels that are spread over fewer than ten atoms.", "run_times": ["r²SCAN and HSE06 on the channel's crystal in our DFT code (8 atoms): 26 s on 16 vCPUs (Intel Xeon).", "melt, quench and vibrations of the glass with PET-MAD, 6 runs (114 atoms): 3,104 to 4,281 s each on 4 vCPUs (AMD EPYC).", "r²SCAN relaxation of the glass in our DFT code, 6 runs (114 atoms): 205 to 747 s each on 16 vCPUs (Intel Xeon).", "levels of the glass in our DFT code, once with HSE06 and twice with dielectric-dependent PBE0, 6 runs (114 atoms): 409 to 640 s each on 16 vCPUs (AMD EPYC).", "melt and quench of the insulator on the channel with PET-MAD, 10 runs (227 atoms): 596 to 2,962 s each on 16 vCPUs (AMD EPYC, Intel Xeon).", "r²SCAN relaxation of the stack in our DFT code, 10 runs (227 atoms): 126 to 429 s each on 16 vCPUs (AMD EPYC, Intel Xeon)."]}